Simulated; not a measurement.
{"series": "Wet etching by H₂O₂, keeping its O–O bond, with 3 further water molecules: MCl₂(H₂O)–OM(OH)₂(H₂O)", "what_changes": "the element M", "about": "These values are gathered from the members' own records, and the series may have further members that aren't given here. A pair of members is compared in the methods that have both. The methods disagree on it if two put it in opposite orders, each by more than any stated margin, and it's otherwise too close to tell if one is within that margin. Signs are counted likewise. A percentage is null where the mean size is within the margin. Agreement between methods doesn't show that they're right.", "quantities": [{"quantity": "the free-energy barrier at 25 °C, in kJ/mol, as the largest rise from the separate reactants, their complex or an intermediate", "methods_and_checks": ["Each cluster is a free molecule, whose name gives the bond that breaks after a dash, or as atoms 1 and 2 of its SMILES, and one step's rate isn't a film's etch rate. The functionals' values are def2-TZVPD single points by PySCF 2.15.1, in SMD water unless another continuum is named, on B3LYP-D4's structures, which a learned potential proposed, and with B3LYP-D4's vibrations. Any CCSD(T) is Psi4 1.11's DLPNO, with MP2's correction to the basis limit and ωB97M-V's solvation. The separate reactants are the cluster alone, and the etchant with its waters, each at 1 mol/L but for water, which is pure. Every method's barrier is along the path whose top is the lowest found by ωB97M-V, though it may start from a minimum beside that path, and every method's highest free energy is on that same path, which needn't be the lowest by the other methods. These calculations missed their check against measurements. ωB97M-V's barriers are 13 kJ/mol (17%) off on average for molecules in water, and order 49 of 53 clearly different pairs rightly, but its differences are about as far off as the measured ones are large. Against films' etch rates it's 27 kJ/mol (30%) off for Si, Ge and their compounds, and 44 (54%) too low for metals' oxides. It orders only 24 of 35 clear pairs of films rightly, and wrongly makes nitride faster than silica in dilute HF, and Ge slower than Si in H₂O₂.", "A metal starts with at most four neighbours here, fewer than it has in many solids, and so may react far more easily than its film. Its levels include its uptake of water, which is taken to be fast, so they aren't like for like with a nonmetal's. It can take up only the case's own few waters, which it shares with any second metal, so it may still have too few."], "members": [{"member": "AlCl₂(H₂O)–OAl(OH)₂(H₂O)", "note": "Binding first. The cluster's form has OH(Al) and OH(Al)(Al) in place of the named form's O(Al)(Al) and OH₂(Al), since none was found that is clearly lower by ωB97M-V.", "ωB97M-V": 53.0, "r²SCAN-D4": 50.9, "LC-ωPBE-D3(BJ)": 57.2, "ωB97M-V in C-PCM": 55.6}, {"member": "GaCl₂(H₂O)–OGa(OH)₂(H₂O)", "note": "Binding first. The cluster's form has OH(Ga) and OH(Ga)(Ga) in place of the named form's O(Ga)(Ga) and OH₂(Ga), since none was found that is clearly lower by ωB97M-V.", "ωB97M-V": 30.9, "PBE0-D3(BJ)": 47.7, "r²SCAN-D4": 33.1, "LC-ωPBE-D3(BJ)": 43.1, "ωB97M-V in C-PCM": 27.9}, {"member": "InCl₂(H₂O)–OIn(OH)₂(H₂O)", "note": "Binding first. The cluster's form has OH(In) and OH(In)(In) in place of the named form's O(In)(In) and OH₂(In), since none was found that is clearly lower by ωB97M-V.", "ωB97M-V": 37.7, "PBE0-D3(BJ)": 34.3, "r²SCAN-D4": 33.5, "LC-ωPBE-D3(BJ)": 35.9, "ωB97M-V in C-PCM": 42.3}, {"member": "ScCl₂(H₂O)–OSc(OH)₂(H₂O)", "note": "Binding first. The cluster's form has OH(Sc) and OH(Sc)(Sc) in place of the named form's O(Sc)(Sc) and OH₂(Sc), since none was found that is clearly lower by ωB97M-V.", "ωB97M-V": 54.0, "PBE0-D3(BJ)": 48.8, "r²SCAN-D4": 45.4, "LC-ωPBE-D3(BJ)": 49.8, "ωB97M-V in C-PCM": 53.4}, {"member": "YCl₂(H₂O)–OY(OH)₂(H₂O)", "note": "Binding first. The cluster's form has OH(Y) and OH(Y)(Y) in place of the named form's O(Y)(Y) and OH₂(Y), since none was found that is clearly lower by ωB97M-V. Its record lists a doubt.", "ωB97M-V": 49.8, "PBE0-D3(BJ)": 37.2, "r²SCAN-D4": 33.9, "LC-ωPBE-D3(BJ)": 42.8, "ωB97M-V in C-PCM": 59.0}]}, {"quantity": "the path's highest free energy above the separate reactants at 25 °C, in kJ/mol", "methods_and_checks": ["Each cluster is a free molecule, whose name gives the bond that breaks after a dash, or as atoms 1 and 2 of its SMILES, and one step's rate isn't a film's etch rate. The functionals' values are def2-TZVPD single points by PySCF 2.15.1, in SMD water unless another continuum is named, on B3LYP-D4's structures, which a learned potential proposed, and with B3LYP-D4's vibrations. Any CCSD(T) is Psi4 1.11's DLPNO, with MP2's correction to the basis limit and ωB97M-V's solvation. The separate reactants are the cluster alone, and the etchant with its waters, each at 1 mol/L but for water, which is pure. Every method's barrier is along the path whose top is the lowest found by ωB97M-V, though it may start from a minimum beside that path, and every method's highest free energy is on that same path, which needn't be the lowest by the other methods. These calculations missed their check against measurements. ωB97M-V's barriers are 13 kJ/mol (17%) off on average for molecules in water, and order 49 of 53 clearly different pairs rightly, but its differences are about as far off as the measured ones are large. Against films' etch rates it's 27 kJ/mol (30%) off for Si, Ge and their compounds, and 44 (54%) too low for metals' oxides. It orders only 24 of 35 clear pairs of films rightly, and wrongly makes nitride faster than silica in dilute HF, and Ge slower than Si in H₂O₂.", "A metal starts with at most four neighbours here, fewer than it has in many solids, and so may react far more easily than its film. Its levels include its uptake of water, which is taken to be fast, so they aren't like for like with a nonmetal's. It can take up only the case's own few waters, which it shares with any second metal, so it may still have too few."], "members": [{"member": "AlCl₂(H₂O)–OAl(OH)₂(H₂O)", "ωB97M-V": 22.3, "r²SCAN-D4": 14.5, "LC-ωPBE-D3(BJ)": 30.7, "ωB97M-V in C-PCM": 8.1}, {"member": "GaCl₂(H₂O)–OGa(OH)₂(H₂O)", "ωB97M-V": 28.5, "PBE0-D3(BJ)": 36.5, "r²SCAN-D4": 16.6, "LC-ωPBE-D3(BJ)": 40.7, "ωB97M-V in C-PCM": 18.0}, {"member": "InCl₂(H₂O)–OIn(OH)₂(H₂O)", "ωB97M-V": -12.5, "PBE0-D3(BJ)": 3.4, "r²SCAN-D4": -29.9, "LC-ωPBE-D3(BJ)": -1.1, "ωB97M-V in C-PCM": -41.0}, {"member": "ScCl₂(H₂O)–OSc(OH)₂(H₂O)", "ωB97M-V": -65.8, "PBE0-D3(BJ)": -44.1, "r²SCAN-D4": -72.8, "LC-ωPBE-D3(BJ)": -53.7, "ωB97M-V in C-PCM": -104.1}, {"member": "YCl₂(H₂O)–OY(OH)₂(H₂O)", "ωB97M-V": -76.3, "PBE0-D3(BJ)": -58.7, "r²SCAN-D4": -85.6, "LC-ωPBE-D3(BJ)": -69.1, "ωB97M-V in C-PCM": -125.8}]}, {"quantity": "the free energy of the whole reaction with the neutral reagent, between separate molecules with no explicit water at 25 °C, in kJ/mol", "methods_and_checks": ["Each cluster is a free molecule, whose name gives the bond that breaks after a dash, or as atoms 1 and 2 of its SMILES, and one step's rate isn't a film's etch rate. The functionals' values are def2-TZVPD single points by PySCF 2.15.1, in SMD water unless another continuum is named, on B3LYP-D4's structures, which a learned potential proposed, and with B3LYP-D4's vibrations. Any CCSD(T) is Psi4 1.11's DLPNO, with MP2's correction to the basis limit and ωB97M-V's solvation. The separate reactants are the cluster alone, and the etchant with its waters, each at 1 mol/L but for water, which is pure.", "Against eight measured equilibria, ωB97M-V's net reactions are 28 kJ/mol (109%) too favourable for the four in which HF replaces a borate's OH, and 6 (47%) off on average for the rest."], "members": [{"member": "AlCl₂(H₂O)–OAl(OH)₂(H₂O)", "note": "The form of [OH][Al]([OH])(<-[OH2])[O][Al](<-[OH2])([Cl])[Cl] that is used has OH(Al) and OH(Al)(Al) in place of the named form's O(Al)(Al) and OH₂(Al), since none was found that is clearly lower by ωB97M-V.", "ωB97M-V": 56.7, "PBE0-D3(BJ)": 65.0, "r²SCAN-D4": 60.6, "LC-ωPBE-D3(BJ)": 63.2, "CCSD(T)": 54.4, "ωB97M-V in C-PCM": 67.3}, {"member": "GaCl₂(H₂O)–OGa(OH)₂(H₂O)", "note": "The form of [OH][Ga]([OH])(<-[OH2])[O][Ga](<-[OH2])([Cl])[Cl] that is used has OH(Ga) and OH(Ga)(Ga) in place of the named form's O(Ga)(Ga) and OH₂(Ga), since none was found that is clearly lower by ωB97M-V.", "ωB97M-V": 52.2, "PBE0-D3(BJ)": 59.1, "r²SCAN-D4": 54.6, "LC-ωPBE-D3(BJ)": 58.4, "CCSD(T)": 48.3, "ωB97M-V in C-PCM": 60.8}, {"member": "InCl₂(H₂O)–OIn(OH)₂(H₂O)", "note": "The form of [OH][In]([OH])(<-[OH2])[O][In](<-[OH2])([Cl])[Cl] that is used has OH(In) and OH(In)(In) in place of the named form's O(In)(In) and OH₂(In), since none was found that is clearly lower by ωB97M-V.", "ωB97M-V": 49.4, "PBE0-D3(BJ)": 54.3, "r²SCAN-D4": 49.1, "LC-ωPBE-D3(BJ)": 55.9, "CCSD(T)": 48.7, "ωB97M-V in C-PCM": 55.5}, {"member": "ScCl₂(H₂O)–OSc(OH)₂(H₂O)", "note": "The form of [OH][Sc]([OH])(<-[OH2])[O][Sc](<-[OH2])([Cl])[Cl] that is used has OH(Sc) and OH(Sc)(Sc) in place of the named form's O(Sc)(Sc) and OH₂(Sc), since none was found that is clearly lower by ωB97M-V.", "ωB97M-V": 22.7, "PBE0-D3(BJ)": 29.0, "r²SCAN-D4": 16.9, "LC-ωPBE-D3(BJ)": 30.2, "CCSD(T)": 21.5, "ωB97M-V in C-PCM": 23.9}, {"member": "YCl₂(H₂O)–OY(OH)₂(H₂O)", "note": "The form of [OH][Y]([OH])(<-[OH2])[O][Y](<-[OH2])([Cl])[Cl] that is used has OH(Y) and OH(Y)(Y) in place of the named form's O(Y)(Y) and OH₂(Y), since none was found that is clearly lower by ωB97M-V.", "ωB97M-V": 27.7, "PBE0-D3(BJ)": 34.8, "r²SCAN-D4": 25.5, "LC-ωPBE-D3(BJ)": 34.9, "CCSD(T)": 24.4, "ωB97M-V in C-PCM": 31.4}], "agreement": {"margin": 4.0, "all methods": {"on_each_member's_sign": {"agree": 5, "disagree": 0}, "on_each_pair's_order": {"agree": 8, "disagree": 0, "too_close_to_tell": 2}}, "PBE0-D3(BJ) against ωB97M-V": {"on_each_member's_sign": {"agree": 5, "disagree": 0}, "on_each_pair's_order": {"agree": 9, "disagree": 0, "too_close_to_tell": 1}, "mean_difference": 6.7, "mean_absolute_difference_as_percent_of_the_mean_size": 16.1, "mean_absolute_difference_in_changes_between_members_as_percent_of_their_mean_size": 8.2}, "r²SCAN-D4 against ωB97M-V": {"on_each_member's_sign": {"agree": 5, "disagree": 0}, "on_each_pair's_order": {"agree": 9, "disagree": 0, "too_close_to_tell": 1}, "mean_difference": -0.4, "mean_absolute_difference_as_percent_of_the_mean_size": 7.0, "mean_absolute_difference_in_changes_between_members_as_percent_of_their_mean_size": 25.9}, "LC-ωPBE-D3(BJ) against ωB97M-V": {"on_each_member's_sign": {"agree": 5, "disagree": 0}, "on_each_pair's_order": {"agree": 9, "disagree": 0, "too_close_to_tell": 1}, "mean_difference": 6.78, "mean_absolute_difference_as_percent_of_the_mean_size": 16.2, "mean_absolute_difference_in_changes_between_members_as_percent_of_their_mean_size": 3.6}, "CCSD(T) against ωB97M-V": {"on_each_member's_sign": {"agree": 5, "disagree": 0}, "on_each_pair's_order": {"agree": 8, "disagree": 0, "too_close_to_tell": 2}, "mean_difference": -2.28, "mean_absolute_difference_as_percent_of_the_mean_size": 5.5, "mean_absolute_difference_in_changes_between_members_as_percent_of_their_mean_size": 9.2}, "ωB97M-V in C-PCM against ωB97M-V": {"on_each_member's_sign": {"agree": 5, "disagree": 0}, "on_each_pair's_order": {"agree": 9, "disagree": 0, "too_close_to_tell": 1}, "mean_difference": 6.04, "mean_absolute_difference_as_percent_of_the_mean_size": 14.5, "mean_absolute_difference_in_changes_between_members_as_percent_of_their_mean_size": 25.6}}}]}